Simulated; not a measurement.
{"formula": "MnCu2Zn6", "space_group": "C2/m", "property": "electric field gradients and quadrupole couplings", "method": {"name": "r²SCAN", "program": "dft", "known_error": "In our tests on 74 crystals, none a known magnet or with a U, 83 quadrupole couplings lay typically 10% from the measured ones, but small ones can be far off, and in four salts with nearly degenerate d orbitals Fe's Mössbauer splittings were mostly 1.6 to 3 times too large."}, "notes": ["The gradients are for atoms at rest. Vzz is the tensor's principal value of largest size. A coupling is the size of eQVzz/h, for the isotope's tabulated quadrupole moment Q (Stone, IAEA, INDC(NDS)-0833, 2021). A site's number counts its element's sites in the structure's order.", "The gradients are those of the magnetic state, whose order, uneven filling of the orbitals or slight distortion can give a site a gradient or an asymmetry that the structure's symmetry forbids. Where it makes a site's atoms differ, the largest is given. An NQR line leaves out the hyperfine field of that order, which would split it.", "The remaining notes are on the crystal's structure and ground state.", "r²SCAN can give a metal moments that are too large, or that the real one lacks, and can choose the wrong order."], "caution": "Some of these results are doubtful; see the notes after them.", "structure": {"cell": {"a": 11.185, "b": 3.79, "c": 5.973, "beta": 108.3}, "sites": [["Mn", "2a", 0, 0, 0], ["Cu", "4i", 0.4425, 0, 0.6663], ["Zn", "4i", 0.1064, 0, 0.6583], ["Zn", "4i", 0.2201, 0, 0.3368], ["Zn", "4i", 0.3353, 0, 1.0039]], "relaxed_in": "r²SCAN", "starting_structure": "a calculated one from the Alexandria database"}, "values": {"sites": {"Mn": {"Vzz_1e21_V_per_m2": 0.75, "asymmetry": 0.81, "isotope": "55Mn", "quadrupole_coupling_size_MHz": 5.98, "highest_NQR_line_MHz": 1.63}, "Cu": {"Vzz_1e21_V_per_m2": 0.59, "asymmetry": 0.28, "Vzz_axis": "at 47° to its shortest bond (to Zn)", "isotope": "63Cu", "quadrupole_coupling_size_MHz": 3.12, "highest_NQR_line_MHz": 1.58}, "Zn1": {"Vzz_1e21_V_per_m2": 1.45, "asymmetry": 0.93, "isotope": "67Zn", "quadrupole_coupling_size_MHz": 4.27, "highest_NQR_line_MHz": 1.14}, "Zn2": {"Vzz_1e21_V_per_m2": -1.89, "asymmetry": 0.23, "isotope": "67Zn", "quadrupole_coupling_size_MHz": 5.58, "highest_NQR_line_MHz": 1.66}, "Zn3": {"Vzz_1e21_V_per_m2": 1.24, "asymmetry": 0.29, "isotope": "67Zn", "quadrupole_coupling_size_MHz": 3.64, "highest_NQR_line_MHz": 1.08}}}, "ground_state": {"method": "r²SCAN", "program": "dft", "energy_above_hull_meV_per_atom": 64, "magnetic_order": "antiferromagnetic"}, "notes_on_the_results": {"notes": ["At Cu, a coarser mesh of k-points changes the gradient by 11%.", "By Löwdin's projections, Cu's d orbitals hold 9.80 electrons, and dxy + dx²−y² − (dxz + dyz)/2 − dz² is −0.01, with z along the axis of Vzz. These counts move charge from anions to cations, so they compare only between sites with like neighbours, and to about 0.03 electron. A positive imbalance makes Vzz more positive, but uneven p orbitals, which aren't counted, often outweigh it.", "At Mn, Zn1, Zn2 and Zn3, a coarser mesh of k-points may change the gradient by up to a quarter, or by 0.04 × 10²¹ V/m² where it is small.", "Where the asymmetry is near 1, Vzz's sign and axis say little.", "The remaining notes are on the crystal's structure and ground state.", "The crystal's relaxation moved far from the starting structure."]}, "run_times": {"this_property": ["r²SCAN single point with electric field gradients, 2 runs (18 atoms, spin-polarised): 4.3 min (432 k-points) and 6.6 min (864 k-points) on 16 vCPUs (Intel Xeon).", "r²SCAN single point (18 atoms, 432 k-points, spin-polarised): 4.0 min on 16 vCPUs (Intel Xeon).", "Together these used 4.0 vCPU-hours."]}}